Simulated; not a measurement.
{"formula": "K3ReO4", "space_group": "I-42m", "property": "orbital make-up of the electronic states", "method": {"name": "r²SCAN, with Löwdin's projections of the states", "program": "our DFT code", "known_error": "In our tests on 61 crystals, our DFT code and VASP agreed within 0.05 eV on a centre and 1 point on a share nine times in ten, but another choice of orbitals often changes a share by 10 to 60% of itself, and typically moves a centre by 0.1 eV, or by 0.3 for an early metal's d and 0.7 for a metal's p."}, "notes": ["Our DFT code projects the states on free atoms' orbitals, made orthogonal by Löwdin's method, and our own script averages over energy, so counts and shares are approximate.", "A shell's centre is the mean energy of the middle 80% of its filled states, over all its element's atoms, and its marks are the means around their 10% and 90% points. Its count includes its share of the bonds, so a formally empty shell has one too.", "What a shell has below the lowest energy that is counted, as in the 2s bands of N, O and F, is left out, so its count can be short.", "Energies are from the valence-band top, and states are counted down to −12 eV, or −17 for K 3p. A shell may have gaps between its marks, so its centre is a mean and needn't be a level. Weight in a distant band can pull a mark far out, and the centre too.", "The shares of the highest filled and the lowest empty state are means over any states that are degenerate with them. Those within 0.3 eV can differ, since a flatter band nearby can outweigh that state.", "The rest of the states lies in shells that aren't named, such as most elements' outer s, or in no orbital, as between the atoms. Most metals' empty p shells aren't projected on, so their neighbours' counts and shares take in part of that weight.", "These states are calculated without spin–orbit coupling, which would split Re 5d.", "The remaining notes are on the crystal's structure and ground state.", "The gap in r²SCAN is typically 20 to 30% too narrow, by our tests."], "structure": {"cell": {"a": 6.23, "c": 7.609}, "sites": [["K", "2a", 0, 0, 0], ["K", "4d", 0, 0.5, 0.25], ["Re", "2b", 0, 0, 0.5], ["O", "8i", 0.2008, 0.2008, 0.445]], "relaxed_in": "r²SCAN", "starting_structure": "a calculated one, made by putting other elements into a structure from the Materials Project or the Crystallography Open Database and relaxing it with the learned potential PET-OMat"}, "values": {"filled_shells": {"K 3p": {"electrons_per_atom": 6.0, "centre_eV": -13.26, "lower_mark_eV": -13.6, "upper_mark_eV": -13.1}, "Re 5d": {"electrons_per_atom": 4.3, "centre_eV": -4.18, "lower_mark_eV": -5.8, "upper_mark_eV": -0.1}, "O 2p": {"electrons_per_atom": 4.9, "centre_eV": -3.31, "lower_mark_eV": -5.5, "upper_mark_eV": -1.7}}, "shares_within_0.3_eV_of_the_valence_band_top_percent": {"Re 5d": 44, "O 2p": 29, "the rest": 26}, "shares_within_0.3_eV_of_the_conduction_band_bottom_percent": {"Re 5d": 57, "O 2p": 35, "the rest": 9}, "shares_of_the_highest_filled_state_percent": {"Re 5d": 47, "O 2p": 28, "the rest": 25}, "shares_of_the_lowest_empty_state_percent": {"Re 5d": 57, "O 2p": 32, "the rest": 11}}, "ground_state": {"method": "r²SCAN", "program": "our DFT code", "energy_above_hull_meV_per_atom": 8, "magnetic_order": "none"}, "notes_on_the_results": {"notes": ["The highest energy at which K 3p holds most of the states is −13.01 eV, and the next band begins 7.05 eV above that."]}, "run_times": {"this_property": ["Our DFT code, r²SCAN single point with density of states (8 atoms, 6×6×6 k-mesh, 13×13×13 k-mesh for the density of states): 24 s on 16 vCPUs (Intel Xeon)."]}}